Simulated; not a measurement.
{"material": "amorphous Ti₀.₈Be₀.₂O₁.₈ on 4H-SiC", "family": "amorphous insulators on GaN and silicon carbide", "design": {"channel": "4H-SiC", "host": "Ti", "guest": "Be", "share": 0.2, "nitrogen": 0}, "what": "one cell of amorphous Ti₀.₈Be₀.₂O₁.₈", "formula": "Be8Ti32O72", "method": "Quenched from the melt with the learned potential PET-MAD, which also gave the vibrations, and relaxed with its cell in r²SCAN (our DFT code). The gap with vibrations is from one snapshot, so its difference from the gap at rest is noisy. A gap is at Γ. It passes over one filled level for every 20 anions, and up to as many empty ones that are spread over fewer than ten atoms. The number of empty levels that are passed over is 3 in r²SCAN, 1 in HSE06, and in dielectric-dependent PBE0 1 at rest and 4 in the snapshot. So those four gaps may not all end on the same level. With 1 empty level passed over in each, and the same filled ones, the gaps would be 3.29, 4.52, 4.93 and 4.29 eV. Our DFT code is version 0.2.0, and VASP is version 6.6.1, in our patched build r10. PET-MAD gives forces in two ways, as the gradient of its energy and by a quicker direct prediction, which needn't agree with it. This cell was quenched with the gradient, and the glasses in the method's own check against measurements with the direct forces. The optical permittivity is from r²SCAN in VASP.", "check_against_measurements": {"summary": "Barriers for holes were compared with 18 photoemission values from three groups, mostly of simple oxides on GaN. A change of insulator within one group's values was 0.63 eV off, against 1.03 eV for predicting no change, but among the metal oxides alone it was hardly better than predicting no change. Barriers for electrons failed the same check (1.6 eV off, no better than no change), and oxynitrides, the interface's own dipole and the other properties are unchecked.", "properties": {"barrier for holes": {"bar": "missed, with an error in a change of 0.63 eV, where 0.5 was allowed and predicting no change gives 1.03", "least_change_taken_as_resolved": "0.65 eV"}}, "failed": {"barrier for electrons": "an error in a change of 1.63 eV, against a bar of 0.50 and 1.60 for predicting no change"}}, "known_limit": "Against 12 measured cases on GaN and SiC, ten of this method's conduction edges were within about 0.8 eV, as often high as low. MgO's was about 3 eV too low, and that of an oxide of Al and Ti 1.5 eV too high. So a change in the barrier for electrons between insulators was no better than predicting none.", "caveats": ["By our own rule, a cell is partly crystallised if its cations' strongest Bragg peak is over half a perfect crystal's. Glassy ones have 0.15 to 0.4 of it, and some lie between.", "The hybrid's gaps of these glasses can miss those of real films by about 2 eV either way. Silica's is 9.9 eV against a measured 8.9 (Afanas'ev and Stesmans, 2000), and MgO's barriers on GaN are 2.3 eV for holes and 0.1 for electrons, against a measured 1.2 and 2.8 (Supardan and colleagues, 2019)."], "quench_ps": 15.0, "partly_crystallised": false, "density_g_cm3": 3.378, "optical_permittivity_zz": 4.695, "gap_ev": {"r2scan": 3.389, "hse06": 4.521, "dielectric_dependent_pbe0": 4.929, "dielectric_dependent_pbe0_with_vibrations": 4.531}, "cations": {"Be": {"anions_around": 3.625, "median_bond_angstrom": 1.622}, "Ti": {"anions_around": 5.562, "median_bond_angstrom": 1.936}}, "largest_force_left_ev_angstrom": 0.033, "structure_from_learned_potential": {"lattice_angstrom": [[11.2, 0.0, 0.0], [0.0, 11.2, 0.0], [0.0, 0.0, 11.2]], "sites_fractional": [["O", 0.8734, 0.4557, 0.2134], ["Ti", 0.8909, 0.5799, 0.0944], ["Ti", 0.4142, 0.359, 0.7851], ["Be", 0.1666, 0.2509, 0.5161], ["Ti", 0.7828, 0.9766, 0.8712], ["O", 0.6358, 0.3833, 0.2232], ["O", 0.4639, 0.9199, 0.5331], ["O", 0.0364, 0.1619, 0.0289], ["Ti", 0.6217, 0.0338, 0.473], ["O", 0.6993, 0.1122, 0.8277], ["O", 0.2005, 0.8903, 0.3073], ["Ti", 0.5068, 0.2923, 0.3132], ["Ti", 0.102, 0.7493, 0.2448], ["O", 0.3103, 0.2643, 0.5228], ["O", 0.0267, 0.0995, 0.2579], ["O", 0.1462, 0.6021, 0.6113], ["O", 0.5464, 0.0976, 0.618], ["O", 0.8207, 0.2162, 0.1319], ["O", 0.461, 0.9458, 0.8068], ["Be", 0.9196, 0.6741, 0.4423], ["Ti", 0.2567, 0.47, 0.2699], ["Ti", 0.5914, 0.5956, 0.7195], ["Be", 0.9541, 0.8419, 0.0222], ["Ti", 0.7568, 0.3622, 0.1098], ["O", 0.8961, 0.7252, 0.571], ["O", 0.2597, 0.1068, 0.1814], ["Ti", 0.1735, 0.7281, 0.9046], ["O", 0.566, 0.2825, 0.7571], ["O", 0.6298, 0.6501, 0.8723], ["Ti", 0.001, 0.2318, 0.7013], ["O", 0.2701, 0.7752, 0.0322], ["Ti", 0.8549, 0.8747, 0.585], ["O", 0.4816, 0.4742, 0.6721], ["O", 0.0857, 0.3495, 0.8586], ["O", 0.9045, 0.5278, 0.4636], ["O", 0.6823, 0.3369, 0.9719], ["Ti", 0.3706, 0.891, 0.3976], ["O", 0.5367, 0.9622, 0.3272], ["Ti", 0.3876, 0.1142, 0.5625], ["O", 0.8974, 0.4666, 0.9827], ["Ti", 0.9515, 0.4178, 0.3522], ["O", 0.5005, 0.7457, 0.0572], ["Ti", 0.9195, 0.09, 0.1309], ["Ti", 0.3879, 0.4189, 0.5364], ["O", 0.4325, 0.9741, 0.0717], ["O", 0.9555, 0.9511, 0.4756], ["O", 0.4801, 0.7219, 0.6873], ["O", 0.7514, 0.128, 0.4539], ["Ti", 0.3791, 0.6643, 0.1467], ["Ti", 0.8232, 0.5026, 0.6253], ["O", 0.2853, 0.5104, 0.1069], ["O", 0.7058, 0.5709, 0.1055], ["O", 0.2966, 0.5193, 0.4435], ["O", 0.3663, 0.1878, 0.7419], ["O", 0.512, 0.404, 0.4459], ["Ti", 0.1844, 0.0567, 0.3087], ["O", 0.3507, 0.3433, 0.2832], ["O", 0.2798, 0.4112, 0.7009], ["O", 0.2774, 0.278, 0.0121], ["O", 0.9005, 0.2759, 0.3972], ["O", 0.0376, 0.7985, 0.9223], ["O", 0.2746, 0.8165, 0.8034], ["O", 0.4136, 0.4378, 0.9185], ["O", 0.0379, 0.6301, 0.1485], ["O", 0.8832, 0.9758, 0.0082], ["O", 0.2911, 0.01, 0.6492], ["O", 0.1652, 0.5738, 0.8555], ["Ti", 0.9389, 0.094, 0.4105], ["Ti", 0.3514, 0.9147, 0.9321], ["Ti", 0.3858, 0.1486, 0.0764], ["O", 0.5123, 0.1709, 0.4141], ["O", 0.6953, 0.6104, 0.6028], ["O", 0.4136, 0.7933, 0.2621], ["O", 0.2631, 0.0468, 0.9135], ["O", 0.6757, 0.8361, 0.1654], ["O", 0.706, 0.9059, 0.5265], ["Be", 0.9486, 0.407, 0.8627], ["Ti", 0.7165, 0.3165, 0.8159], ["Ti", 0.1301, 0.4824, 0.7268], ["Ti", 0.2027, 0.6567, 0.4763], ["O", 0.845, 0.7423, 0.053], ["O", 0.7845, 0.3541, 0.59], ["O", 0.483, 0.1568, 0.9397], ["O", 0.4959, 0.1991, 0.1711], ["O", 0.0022, 0.8591, 0.1618], ["O", 0.297, 0.7832, 0.5156], ["O", 0.679, 0.8713, 0.9229], ["O", 0.8818, 0.2816, 0.8139], ["O", 0.7177, 0.4709, 0.7707], ["O", 0.9555, 0.4897, 0.736], ["Ti", 0.5317, 0.1149, 0.7976], ["Be", 0.3207, 0.4134, 0.015], ["Be", 0.8169, 0.2417, 0.5166], ["Ti", 0.5247, 0.8881, 0.1835], ["O", 0.3204, 0.0467, 0.4133], ["O", 0.2443, 0.6531, 0.2727], ["O", 0.0609, 0.7003, 0.3981], ["O", 0.0877, 0.3295, 0.603], ["O", 0.1106, 0.4185, 0.3121], ["O", 0.4832, 0.5679, 0.2133], ["Ti", 0.3902, 0.849, 0.6711], ["Be", 0.2571, 0.0894, 0.7608], ["O", 0.1204, 0.1387, 0.7725], ["O", 0.1112, 0.1464, 0.4452], ["Be", 0.6077, 0.5186, 0.1897], ["Ti", 0.8346, 0.8437, 0.2193], ["Ti", 0.663, 0.725, 0.0054], ["Ti", 0.1445, 0.2112, 0.9308], ["O", 0.8365, 0.0033, 0.2632], ["O", 0.918, 0.1566, 0.5895], ["O", 0.8525, 0.7355, 0.3277], ["O", 0.8588, 0.9217, 0.7424]]}, "structure_after_r2scan": {"lattice_angstrom": [[11.299, -0.027, 0.236], [-0.027, 11.075, 0.382], [0.236, 0.382, 10.846]], "sites_fractional": [["O", 0.8752, 0.4803, 0.2155], ["Ti", 0.9069, 0.5829, 0.0788], ["Ti", 0.4203, 0.3483, 0.8128], ["Be", 0.1732, 0.2553, 0.5181], ["Ti", 0.7667, 0.976, 0.8838], ["O", 0.6373, 0.38, 0.2207], ["O", 0.4645, 0.9314, 0.5336], ["O", 0.045, 0.1539, 0.0406], ["Ti", 0.6273, 0.0291, 0.4722], ["O", 0.6926, 0.1126, 0.8247], ["O", 0.1958, 0.9024, 0.2847], ["Ti", 0.5088, 0.2914, 0.309], ["Ti", 0.1217, 0.7756, 0.2201], ["O", 0.3111, 0.2612, 0.5194], ["O", 0.0065, 0.079, 0.2774], ["O", 0.1486, 0.5977, 0.6045], ["O", 0.5557, 0.0904, 0.6223], ["O", 0.8301, 0.2234, 0.1334], ["O", 0.4581, 0.943, 0.8128], ["Be", 0.9356, 0.6727, 0.4439], ["Ti", 0.2626, 0.4708, 0.2704], ["Ti", 0.5885, 0.599, 0.715], ["Be", 0.952, 0.8527, 0.0083], ["Ti", 0.7555, 0.3674, 0.0862], ["O", 0.8988, 0.6991, 0.586], ["O", 0.2465, 0.1371, 0.1714], ["Ti", 0.155, 0.7111, 0.9389], ["O", 0.5657, 0.2856, 0.7389], ["O", 0.6481, 0.6869, 0.8511], ["Ti", 0.007, 0.2355, 0.715], ["O", 0.2448, 0.789, 0.066], ["Ti", 0.8364, 0.849, 0.5966], ["O", 0.4807, 0.4792, 0.6717], ["O", 0.0777, 0.3417, 0.8586], ["O", 0.9165, 0.5237, 0.4657], ["O", 0.6819, 0.3237, 0.9617], ["Ti", 0.3856, 0.9003, 0.3939], ["O", 0.5517, 0.9638, 0.3178], ["Ti", 0.3908, 0.1093, 0.5616], ["O", 0.8907, 0.4571, 0.9815], ["Ti", 0.9564, 0.4218, 0.3495], ["O", 0.483, 0.7538, 0.0299], ["Ti", 0.9086, 0.0849, 0.1353], ["Ti", 0.3927, 0.4153, 0.5455], ["O", 0.4337, 0.9847, 0.072], ["O", 0.9443, 0.9462, 0.5051], ["O", 0.4756, 0.7229, 0.6872], ["O", 0.757, 0.1262, 0.4682], ["Ti", 0.3851, 0.6719, 0.1505], ["Ti", 0.8296, 0.5227, 0.6293], ["O", 0.2919, 0.5257, 0.0995], ["O", 0.6962, 0.5607, 0.0809], ["O", 0.3014, 0.5137, 0.4429], ["O", 0.3714, 0.1698, 0.7288], ["O", 0.5133, 0.3934, 0.4451], ["Ti", 0.1768, 0.0678, 0.3043], ["O", 0.3577, 0.3442, 0.2717], ["O", 0.2848, 0.3995, 0.7208], ["O", 0.2861, 0.3004, 0.9832], ["O", 0.9007, 0.2788, 0.4051], ["O", 0.0373, 0.8042, 0.9064], ["O", 0.2811, 0.7997, 0.8319], ["O", 0.4409, 0.4581, 0.9192], ["O", 0.0568, 0.6368, 0.0951], ["O", 0.8912, 0.9875, 0.9864], ["O", 0.2822, 0.9968, 0.652], ["O", 0.1614, 0.5719, 0.8584], ["Ti", 0.9502, 0.1008, 0.4458], ["Ti", 0.3479, 0.9056, 0.9503], ["Ti", 0.3926, 0.1531, 0.0731], ["O", 0.5121, 0.1602, 0.4166], ["O", 0.6894, 0.6168, 0.5894], ["O", 0.4207, 0.8056, 0.2545], ["O", 0.2639, 0.0443, 0.9212], ["O", 0.6578, 0.773, 0.1942], ["O", 0.7007, 0.8882, 0.5222], ["Be", 0.9432, 0.3986, 0.8625], ["Ti", 0.7179, 0.3178, 0.7859], ["Ti", 0.1374, 0.4776, 0.7314], ["Ti", 0.2096, 0.6605, 0.4627], ["O", 0.8407, 0.7443, 0.0453], ["O", 0.7831, 0.3546, 0.609], ["O", 0.4722, 0.1945, 0.9237], ["O", 0.5005, 0.194, 0.1693], ["O", 0.9939, 0.8568, 0.1532], ["O", 0.3025, 0.7849, 0.5076], ["O", 0.6592, 0.9004, 0.9907], ["O", 0.8782, 0.2756, 0.8232], ["O", 0.7183, 0.4829, 0.7752], ["O", 0.9561, 0.489, 0.7363], ["Ti", 0.5297, 0.1096, 0.7899], ["Be", 0.3313, 0.4336, 0.0069], ["Be", 0.8152, 0.2458, 0.5294], ["Ti", 0.5492, 0.8926, 0.1736], ["O", 0.314, 0.046, 0.4045], ["O", 0.2478, 0.6532, 0.2739], ["O", 0.068, 0.7075, 0.3835], ["O", 0.094, 0.3337, 0.6025], ["O", 0.1152, 0.4145, 0.3077], ["O", 0.4865, 0.5704, 0.2167], ["Ti", 0.3786, 0.845, 0.6862], ["Be", 0.2563, 0.0787, 0.7637], ["O", 0.1255, 0.1372, 0.7778], ["O", 0.1131, 0.1516, 0.4512], ["Be", 0.6063, 0.5144, 0.186], ["Ti", 0.8178, 0.8205, 0.2147], ["Ti", 0.6553, 0.7176, 0.0036], ["Ti", 0.154, 0.2057, 0.9366], ["O", 0.7968, 0.9823, 0.2249], ["O", 0.9177, 0.1596, 0.6098], ["O", 0.8517, 0.7332, 0.3443], ["O", 0.8155, 0.8905, 0.7568]]}, "run_times": ["r²SCAN and HSE06 on the channel's crystal in our DFT code (8 atoms): 8 s on 16 vCPUs (Intel Xeon).", "melt and quench of the insulator on the channel with PET-MAD, 10 runs (278 atoms): 843 to 2,107 s each on 16 vCPUs (AMD EPYC, Intel Xeon).", "r²SCAN relaxation of the stack in our DFT code, 10 runs (374 atoms): 206 to 611 s each on 16 vCPUs (AMD EPYC, Intel Xeon).", "melt, quench and vibrations of the glass with PET-MAD, on its energy's gradient, 6 runs (112 atoms): 4,321 to 5,025 s each on 4 vCPUs (AMD EPYC).", "r²SCAN relaxation of the glass in our DFT code, 6 runs (112 atoms): 173 to 954 s each on 16 vCPUs (AMD EPYC, Intel Xeon).", "levels of the glass in our DFT code, once with HSE06 and twice with dielectric-dependent PBE0, 6 runs (112 atoms): 265 to 549 s each on 16 vCPUs (AMD EPYC)."]}